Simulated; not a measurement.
{"formula": "C11H16BNO4", "space_group": "P2_1", "property": "relaxed structure and formation energy", "method": {"name": "r²SCAN+rVV10", "program": "dft", "known_error": "On molecular and organic crystals with hydrogen in our tests, none with a Hubbard U, it put 14 formation energies 0.1 eV per atom below their measured enthalpies, and made volumes 5% too small, on average. Its competing phases and elements may have used any of our builds. Put on one zero, their energies agreed within 0.13 meV per atom in nine of ten, but about one magnetic run in fifty ended in another state."}, "notes": ["The hull is built from a list of measured and predicted phases of these elements, in the same method. Most of those were relaxed by a learned potential and then loosely by DFT, which in a few left the potential's cell as it was.", "The formation energy leaves out zero-point energy, which matters with so much hydrogen, and in our tests those of compounds rich in N–H bonds lay 0.06 to 0.19 eV per atom below their measured enthalpies.", "The cohesive energy is relative to free atoms, and not to free molecules.", "An organic compound can lie far above the hull and still keep, since its bonds change only over high barriers.", "The groups are judged by their atoms' distances, and leave out bonds to metals.", "A label such as C1 counts that element's sites, in the structure's order.", "The formation energy is relative to graphite, H₂ molecules, α-rhombohedral B, O₂ molecules and N₂ molecules.", "Our list of phases has no other structure of this formula, so none was compared.", "In a crystal of molecules, the gap in r²SCAN+rVV10 was typically 35 to 45% narrower than by G₀W₀ in our tests."], "values": {"formation_energy_eV_per_atom": -0.429, "energy_above_hull_meV_per_atom": 142, "cohesive_energy_eV_per_atom": 4.81, "band_gap_eV": 4.41, "gap_is_direct": false, "least_direct_gap_eV": 4.6, "density_g_per_cm3": 1.37, "volume_Å3_per_atom": 8.7, "magnetic_order": "none", "covalent_groups_of_non_metals_per_formula_unit": {"C5H9NO2": 1, "C6H7BO2": 1}, "dimensions_of_bonding": 0, "is_polar": true, "nearest_neighbours_Å": {"H–O": 0.99, "H–N": 1.03, "C–H": 1.08, "C–O": 1.25, "B–O": 1.37, "C–C": 1.39}, "neighbours": {"C1": "1 H at 1.09 Å, 1 N at 1.50 Å and 2 C at 1.52 and 1.53 Å", "C2": "2 C at 1.40 Å (118° apart) and 1 B at 1.57 Å", "C3, C5, C7, C10 and C11": "1 H at 1.08 to 1.09 Å and 2 C at 1.39 to 1.40 Å (C–C–C 120 to 121°)", "C4 and C9": "2 H at 1.09 Å (108 to 109° apart) and 2 C at 1.52 to 1.53 Å (C–C–C 103 to 104°)", "C6": "2 H at 1.09 Å (109° apart), 1 N at 1.51 Å and 1 C at 1.52 Å (N–C–C 104°)", "C8": "2 O at 1.25 and 1.26 Å (126° apart) and 1 C at 1.52 Å", "H1, H2, H4, H5, H7, H8, H9, H10, H11, H13, H14 and H15": "1 C at 1.08 to 1.09 Å", "H3": "1 N at 1.05 Å, facing 1 O at 1.64 Å (N–H···O 170°)", "H6": "1 N at 1.03 Å, facing 1 O at 1.95 Å (N–H···O 143°)", "H12 and H16": "1 O at 0.99 to 1.00 Å, facing 1 O at 1.64 to 1.73 Å (O–H···O 175°)", "B": "2 O at 1.37 Å (123° apart) and 1 C at 1.57 Å", "O1 and O4": "1 C at 1.25 to 1.26 Å", "O2 and O3": "1 H at 0.99 to 1.00 Å and 1 B at 1.37 Å", "N": "2 H at 1.03 and 1.05 Å (105° apart) and 2 C at 1.50 and 1.51 Å (C–N–C 109°)"}, "lowest_mixture_of_other_formulas": [{"formula": "CH4", "space_group": "I-43m", "share_of_atoms": 0.303, "formation_energy_eV_per_atom": -0.258, "structure_is_from": "the Materials Project"}, {"formula": "C", "share_of_atoms": 0.273}, {"formula": "(NH4)2B4O5(OH)4·2H2O", "space_group": "P2_1", "share_of_atoms": 0.25, "formation_energy_eV_per_atom": -1.398}, {"formula": "NH3·H2O", "space_group": "Pbca", "share_of_atoms": 0.106, "formation_energy_eV_per_atom": -0.675}, {"formula": "H2O", "space_group": "R-3", "share_of_atoms": 0.068, "formation_energy_eV_per_atom": -1.067, "structure_is_from": "the Materials Project"}], "energy_above_that_mixture_meV_per_atom": 142}, "structure": {"cell": {"a": 5.606, "b": 8.918, "c": 11.498, "beta": 92.51}, "sites": [["C", "2a", 0.0022, 0, 0.0548], ["C", "2a", 0.0483, 0.9472, 0.6588], ["C", "2a", 0.0553, 0.8505, 0.563], ["C", "2a", 0.0921, 0.8654, 0.1263], ["C", "2a", 0.129, 0.3478, 0.5221], ["C", "2a", 0.1143, 0.0784, 0.2534], ["C", "2a", 0.1511, 0.5407, 0.3333], ["C", "2a", 0.2369, 0.4773, 0.0104], ["C", "2a", 0.2498, 0.937, 0.2225], ["C", "2a", 0.3246, 0.4424, 0.5123], ["C", "2a", 0.3362, 0.5388, 0.4176], ["H", "2a", 0.058, 0.3053, 0.8377], ["H", "2a", -0.0242, 0.0555, 0.3146], ["H", "2a", 0.0802, 0.2214, 0.1076], ["H", "2a", 0.1323, 0.0311, 0.9911], ["H", "2a", 0.1206, 0.2716, 0.5955], ["H", "2a", 0.1799, 0.6614, 0.8484], ["H", "2a", 0.1621, 0.6144, 0.2587], ["H", "2a", 0.2069, 0.7758, 0.5555], ["H", "2a", 0.1905, 0.7875, 0.0733], ["H", "2a", 0.2263, 0.1696, 0.2872], ["H", "2a", 0.2761, 0.8635, 0.2977], ["H", "2a", 0.4165, 0.0785, 0.8779], ["H", "2a", 0.4241, 0.9659, 0.1898], ["H", "2a", 0.4688, 0.4411, 0.5781], ["H", "2a", 0.49, 0.6114, 0.4096], ["H", "2a", 0.5081, 0.8355, 0.8407], ["B", "2a", 0.2539, 0.9508, 0.7558], ["O", "2a", 0.2515, 0.3628, 0.075], ["O", "2a", 0.2998, 0.0839, 0.8112], ["O", "2a", 0.3723, 0.8203, 0.7832], ["O", "2a", 0.3982, 0.572, -0.0019], ["N", "2a", -0.0068, 0.1272, 0.14]], "relaxed_in": "r²SCAN+rVV10", "before_relaxation": {"source": "a measured one from the Crystallography Open Database", "space_group": "P2_1", "cell": {"a": 5.645, "b": 9.055, "c": 12.179, "beta": 95.19}, "sites": [["C", "2a", 0.0138, 0, 0.0518], ["C", "2a", 0.0472, 0.9539, 0.6633], ["C", "2a", 0.0498, 0.8419, 0.5825], ["C", "2a", 0.1228, 0.8681, 0.1215], ["C", "2a", 0.1279, 0.3335, 0.5057], ["C", "2a", 0.1327, 0.0809, 0.2454], ["C", "2a", 0.1384, 0.5591, 0.3486], ["C", "2a", 0.2314, 0.4738, 0.0094], ["C", "2a", 0.2783, 0.9439, 0.2173], ["C", "2a", 0.3124, 0.4383, 0.5149], ["C", "2a", 0.3168, 0.5516, 0.4362], ["H", "2a", 0.002, 0.3084, 0.851], ["H", "2a", 0.0098, 0.0564, 0.2931], ["H", "2a", 0.082, 0.2049, 0.1085], ["H", "2a", 0.1212, 0.0288, 0.9967], ["H", "2a", 0.123, 0.2585, 0.5576], ["H", "2a", 0.1334, 0.6615, 0.8597], ["H", "2a", 0.1402, 0.634, 0.2963], ["H", "2a", 0.172, 0.7727, 0.5879], ["H", "2a", 0.218, 0.8056, 0.0781], ["H", "2a", 0.227, 0.1626, 0.2769], ["H", "2a", 0.3083, 0.8793, 0.2807], ["H", "2a", 0.3751, 0.0963, 0.8764], ["H", "2a", 0.43, 0.9743, 0.1931], ["H", "2a", 0.4321, 0.4332, 0.5725], ["H", "2a", 0.4374, 0.6219, 0.4435], ["H", "2a", 0.4903, 0.8433, 0.8398], ["B", "2a", 0.2435, 0.9616, 0.7621], ["O", "2a", 0.2549, 0.3548, 0.0702], ["O", "2a", 0.2795, 0.0954, 0.8194], ["O", "2a", 0.3722, 0.8329, 0.7933], ["O", "2a", 0.3971, 0.5714, 0.0025], ["N", "2a", 0.0083, 0.1304, 0.1332]]}}, "measured": ["Measured at 293 K: a = 5.645 Å, b = 9.055 Å, c = 12.179 Å and β = 95.19° (CrystEngComm, 2015; COD 7219131). The relaxed volume is 7.4% smaller. In the measured cell, the relaxed fractional coordinates put every atom but H within 0.28 Å of its measured place, and every H within 0.54 Å. A measured place of H is often rough, above all where it was found with X-rays, which hardly see H and put it too near the atom that it is bonded to."], "notes_on_the_results": {"notes": ["DFT reaches this structure both by itself and after a learned potential has taken the relaxation's first steps. No distortion of lower symmetry was looked for, except any that an order of spins or orbitals brings, so the crystal may be unstable against one.", "Its volume ends 7% smaller than in the measured structure from which it began. The calculation leaves out thermal and zero-point expansion.", "The strongest bonds, judged by their lengths, form separate C₅H₉O₂N and C₆H₇BO₂ groups, and the shortest contact between those is H–O at 1.64 Å. That joins two of one kind of part, and not parts of different kinds. Between atoms other than H it is O–O at 2.64 Å.", "No moments survive from a start with parallel spins.", "The band gap is indirect, from the zone-boundary point k = (0.5, 0, −0.5) to the zone-boundary point k = (0, 0, 0.5). The least direct gap lies at the zone-boundary point k = (0, 0, 0.5). Here k is in the reciprocal axes of the conventional cell."]}, "run_times": {"relaxation_and_ground_state": ["The learned potential PET-MAD, first guess at the structure, which DFT may not use (66 atoms): 50 s on 4 vCPUs (AMD EPYC).", "r²SCAN+rVV10 single point, 2 runs (66 atoms, 16 k-points, spin-polarised): 17 to 19 s each on 16 vCPUs (AMD EPYC).", "r²SCAN+rVV10 relaxation, 5 runs (66 atoms): from 11 s (12 k-points, 2 steps) to 48 s (16 k-points, 15 steps) on 16 vCPUs, summing to 2.0 min.", "r²SCAN+rVV10 single point with band energies, 2 runs (66 atoms, 16 k-points): 20 s (bands at 31 k-points) and 30 s (bands at 53 k-points) on 16 vCPUs (AMD EPYC).", "Together these used 59 vCPU-minutes."]}}